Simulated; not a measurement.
{"formula": "LiOsO3", "space_group": "R-3c", "property": "Mössbauer parameters", "of": {"nucleus": "189Os"}, "method": {"name": "r²SCAN", "program": "dft", "known_error": "These runs use the DFT code's usual PAW data, as the ground state did."}, "notes": ["The parameters are for atoms at rest. Velocities are for the γ ray of 36.2 keV. The coupling is eQVzz, for the ground level's tabulated quadrupole moment Q of +860 mb (Stone, IAEA, INDC(NDS)-0833, 2021).", "The hyperfine field rests on the calculated magnetic order, leaves out its orbital and dipolar parts, which can be as large, and isn't given as a value. It has hardly been tested at this nucleus, and may be several times off.", "The isomer shift is against a source of ¹⁸⁹Ir, from the density at the nucleus by a straight line that is fitted to the measured shifts of 5 sites. So few sites, none of them in an alloy, make the known error itself unsure, and three of them are complex ions, which we calculated in salts of our own choice. We haven't compared this nucleus's calculated couplings with measured ones.", "Spin–orbit coupling is left out, which can move the gradients at and beside Os. In our tests it moved some heavy elements' by next to nothing, and Bi's in Bi₂Se₃ by over half.", "The gradients are those of the magnetic state, whose order, uneven filling of the orbitals or slight distortion can give a site a gradient or an asymmetry that the structure's symmetry forbids.", "The gradient at Os depends on how its open d shell is filled, which spin–orbit coupling, left out here, can change. In our tests on four salts of Fe with nearly degenerate d orbitals, the splittings were mostly 1.6 to 3 times too large.", "The remaining notes are on the crystal's structure and ground state.", "A real form can lie above another if it is made at high pressure or temperature. DFT can also misrank two forms, as r²SCAN puts rutile above anatase, and hcp Co above bcc.", "With spin–orbit coupling a gap in r²SCAN is usually too narrow, so it needn't be nearer the real one than the gap without.", "The magnetic orders were compared without spin–orbit coupling, which is strong on Os, and can change which is lowest.", "r²SCAN can choose the wrong magnetic order, or give one to a crystal that really has none."], "caution": "The crystal's structure or ground state is in some doubt; see the notes after the results.", "values": {"sites": {"Os": {"isomer_shift_mm_per_s": 0.04, "quadrupole_coupling_mm_per_s": 2.13, "Vzz_1e21_V_per_m2": 2.99, "asymmetry": 0, "Vzz_axis": "along c", "contact_hyperfine_field_T": null}}}, "structure": {"cell": {"a": 5.1, "c": 13.145}, "sites": [["Li", "6a", 0, 0, 0.25], ["Os", "6b", 0, 0, 0], ["O", "18e", 0.3744, 0, 0.25]], "relaxed_in": "r²SCAN", "starting_structure": "a calculated one from the Materials Project"}, "ground_state": {"method": "r²SCAN", "program": "dft", "energy_above_hull_meV_per_atom": 7, "magnetic_order": "antiferromagnetic"}, "notes_on_the_results": {"notes": ["At Os the calculation gives a contact hyperfine field of size 103.4 T.", "By Löwdin's projections in the DFT code, Os's d orbitals hold 5.76 electrons, and dxy + dx²−y² − (dxz + dyz)/2 − dz² is −0.01, with z along the axis of Vzz. These counts move charge from anions to cations, so they compare only between sites with like neighbours, and to about 0.03 electron. A positive imbalance makes Vzz more positive, but uneven p orbitals, which aren't counted, often outweigh it.", "The remaining notes are on the crystal's structure and ground state.", "The crystal lies 7 meV per atom above another structure of this formula, one from the Materials Project in space group R3c.", "Without a U, the gap in r²SCAN of a compound with moments on an open d shell can be several times too narrow."]}, "run_times": {"this_property": ["r²SCAN single point with electric field gradients (10 atoms, 432 k-points, spin-polarised): 25 s on 4 vCPUs (Intel Xeon).", "r²SCAN single point (10 atoms, 432 k-points, spin-polarised): 31 s on 4 vCPUs (AMD EPYC).", "Together these used 3.7 vCPU-minutes."]}}